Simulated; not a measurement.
{"formula": "Y2ScHfAs4", "space_group": "P2/m", "property": "plasma frequency and Fermi velocity", "method": {"name": "r²SCAN", "program": "The DFT code and BoltzTraP2 26.3.1", "known_error": "In our tests on 28 metals, its plasma frequencies missed the measured ones by 13% in the median and were mostly too high, most of all in the magnets Fe and FeSn, at 1.7 and 2.6 times the measured."}, "notes": ["BoltzTraP2 interpolated the bands from 871 irreducible k-points. The sums over the Fermi surface are at 300 K, without spin–orbit coupling. The plasma frequency is Drude's, unscreened. All electrons are taken to have one mean free path λ, which isn't calculated. Correlations that make electrons heavier are left out."], "values": {"plasma_frequency_eV": 4.04, "rms_fermi_velocity_1e5_m_per_s": 8.0, "resistivity_times_mean_free_path_1e-16_ohm_m2": 24.3, "lowest_plasma_frequency_eV": 3.98, "highest_plasma_frequency_eV": 4.11, "resistivity_times_mean_free_path_along_best_axis_1e-16_ohm_m2": 23.6, "resistivity_times_mean_free_path_along_worst_axis_1e-16_ohm_m2": 25.0}, "structure": {"cell": {"a": 6.875, "b": 3.965, "c": 6.89, "beta": 109.37}, "sites": [["Y", "1a", 0, 0, 0], ["Y", "1e", 0.5, 0.5, 0], ["Sc", "1f", 0, 0.5, 0.5], ["Hf", "1g", 0.5, 0, 0.5], ["As", "2m", 0.2464, 0, 0.7334], ["As", "2n", 0.2573, 0.5, 0.2673]], "relaxed_in": "r²SCAN", "starting_structure": "a calculated one from the Alexandria database"}, "ground_state": {"method": "r²SCAN", "program": "dft", "energy_above_hull_meV_per_atom": 4, "magnetic_order": "none"}, "notes_on_the_results": {"notes": ["The plasma frequency is 4.11 eV along b, 4.02 at 2° from the normal to the ab plane and 3.98 at 2° from a, with a root mean square of 4.04. On their own k-mesh, these sums have 0.22 states per eV and atom at the Fermi level.", "The resistivity times λ is 23.6 × 10⁻¹⁶ Ω m² along b, 24.3 at 17° from the normal to the ab plane and 25.0 at 17° from a, with a harmonic mean of 24.3."]}, "run_times": {"this_property": ["r²SCAN single point with band energies, 5 runs (8 atoms, 250 k-points): from 12 s (bands at 126 k-points) to 30 s (bands at 871 k-points) on 16 vCPUs (AMD EPYC), summing to 81 s.", "BoltzTraP2, band interpolation and Boltzmann transport, 3 runs (8 atoms, 5 bands): from 5 s (126 irreducible k-points) to 7 s (871 irreducible k-points) on 4 vCPUs (AMD EPYC), summing to 17 s.", "Together these used 23 vCPU-minutes."]}}